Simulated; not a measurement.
{"formula": "Ni3Zn4", "space_group": "R-3m", "property": "Bader charges", "method": {"name": "r²SCAN, with Bader's analysis of the density", "program": "our DFT code", "known_error": "In our tests on over 100 crystals, our DFT code's and VASP's mean charges of an element differed by 0.01 e in the median, and by about 0.3 e at most, in perchlorates, where our DFT code's match a calculation with all the electrons."}, "notes": ["Sites are numbered by element in the order of the structure's list, and are given only where an element's atoms differ by 0.05 e or more.", "A Bader charge is not an oxidation state: in a salt it's usually smaller, and in an alloy it also counts how the atoms share the space.", "Our own script averages the atoms' charges, and gives any maximum of the density on a bond between two like atoms of a non-metal or metalloid to those atoms.", "Electrons between the atoms, as in an electride, count as an atom's unless the density has a maximum there."], "caution": "The crystal's structure or ground state is in some doubt; see the notes after the results.", "values": {"mean_charges_e": {"Ni": -0.3, "Zn": 0.23}, "charges_of_unlike_sites_e": {"Ni1": -0.18, "Ni2": -0.37}, "mean_basin_volumes_Å3": {"Ni": 12.6, "Zn": 12.8}}, "structure": {"cell": {"a": 4.028, "c": 18.995}, "sites": [["Ni", "3a", 0, 0, 0], ["Ni", "6c", 0, 0, 0.2579], ["Zn", "6c", 0, 0, 0.1301], ["Zn", "6c", 0, 0, 0.3859]], "relaxed_in": "r²SCAN", "starting_structure": "a calculated one from the Alexandria database"}, "ground_state": {"method": "r²SCAN", "program": "our DFT code", "energy_above_hull_meV_per_atom": 85, "magnetic_order": "none"}, "notes_on_the_results": {"notes": ["The remaining notes are on the crystal's structure and ground state.", "Another structure of this formula, one from OQMD in space group P6_3/m, lies 19 meV per atom below the crystal."]}, "run_times": {"this_property": ["Our DFT code, r²SCAN single point with Bader charges (7 atoms, 1,323 k-points): 20 s on 4 vCPUs (AMD EPYC)."]}}